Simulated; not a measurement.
{"formula": "Au2InGa3", "space_group": "P-4m2", "property": "Mössbauer parameters", "of": {"nucleus": "197Au"}, "method": {"name": "r²SCAN", "program": "dft", "known_error": "Those of linear gold(I) were 11 to 38% too small, and those of square-planar gold(III) up to 1.9 mm/s off, most of all where the measured one is near zero."}, "notes": ["Spin–orbit coupling is left out, which can move the gradients at and beside Au and In. In our tests it moved some heavy elements' by next to nothing, and Bi's in Bi₂Se₃ by over half.", "The line was fitted to shifts from −1.47 to +2.45 mm/s, so one outside that range may be further off."], "values": {"sites": {"Au": {"isomer_shift_mm_per_s": null, "quadrupole_splitting_mm_per_s": 0.06, "Vzz_1e21_V_per_m2": 0.56, "asymmetry": 0.46, "Vzz_axis": "at right angles to c"}}}, "structure": {"cell": {"a": 4.389, "c": 6.297}, "sites": [["Au", "2g", 0, 0.5, 0.2657], ["In", "1a", 0, 0, 0], ["Ga", "1b", 0.5, 0.5, 0], ["Ga", "1c", 0.5, 0.5, 0.5], ["Ga", "1d", 0, 0, 0.5]], "relaxed_in": "r²SCAN", "starting_structure": "a calculated one from the Open Quantum Materials Database"}, "ground_state": {"method": "r²SCAN", "program": "dft", "energy_above_hull_meV_per_atom": 23, "magnetic_order": "none"}, "notes_on_the_results": {"notes": ["The parameters are for atoms at rest. Velocities are for the γ ray of 77.3 keV. The splitting has the sign of eQVzz, for the ground level's tabulated quadrupole moment Q of +547 mb (Stone, IAEA, INDC(NDS)-0833, 2021).", "At Au the isomer shift comes out as +4.21 mm/s.", "At Au, a coarser mesh of k-points changes the quadrupole splitting by 0.01 mm/s.", "By Löwdin's projections in the DFT code, Au's d orbitals hold 9.53 electrons, and dxy + dx²−y² − (dxz + dyz)/2 − dz² is 0.00, with z along the axis of Vzz. These counts move charge from anions to cations, so they compare only between sites with like neighbours, and to about 0.03 electron. A positive imbalance makes Vzz more positive, but uneven p orbitals, which aren't counted, often outweigh it.", "The isomer shift is against a source in Pt, from the density at the nucleus by a straight line that is fitted to the measured shifts of 12 sites. It misses those by nearly a fifth of their range, so the shift isn't given as a value."]}, "run_times": {"this_property": ["r²SCAN single point with electric field gradients (6 atoms, 3,042 k-points): 66 s on 4 vCPUs (Intel Xeon).", "r²SCAN single point with electric field gradients on a coarser k-mesh as a check (6 atoms, 1,400 k-points): 44 s on 4 vCPUs (Intel Xeon).", "r²SCAN single point (6 atoms, 720 k-points): 25 s on 4 vCPUs (AMD EPYC).", "Together these used 9.0 vCPU-minutes."]}}